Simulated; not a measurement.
{"formula": "HgUBr3", "space_group": "R-3", "property": "effective masses", "method": {"name": "r²SCAN+rVV10 without spin–orbit coupling or phonons, as the bare bands' conductivity masses, averaged over each edge's carriers at 300 K", "program": "The DFT code and BoltzTraP2 26.3.1"}, "notes": ["A carrier's mass is the harmonic mean over directions.", "The distance to the next band is the least at one k-point, among the states within 0.1 eV of the edge.", "A density-of-states mass is that of one band with both spins which would hold as many carriers.", "The moments are held in their order, which a real crystal may have lost at 300 K. Another order, even of nearly the same energy, can halve or double a heavy mass.", "Values are capped at 50 mₑ. A heavier mass is only rough, and the interpolation's noise can make it far too light.", "In reality an actinide's 5f bands are much changed by spin–orbit coupling and by correlation, which are left out, so the figures for any edge that is made of them are only a rough guide.", "Coordinates of k are in the reciprocal axes of the conventional cell.", "The remaining notes are on the crystal's structure and ground state.", "A partly filled 5f shell has several states in r²SCAN, and a calculation can end in one that is up to 0.1 eV per atom above the lowest, with another gap and another ranking of the magnetic orders.", "The ground state's moments on uranium are the spins alone, without the orbital moments that spin–orbit coupling brings. The real moments on uranium, and their order, may be quite different, or they may vanish.", "r²SCAN puts the filled 5f levels of uranium too high and the empty ones too low, so the real gap may be much wider than r²SCAN's, as it was by 1.5 to 2 eV in our tests of three dioxides.", "With spin–orbit coupling a gap in r²SCAN+rVV10 is usually too narrow, so it needn't be nearer the real one than the gap without.", "r²SCAN+rVV10 can choose the wrong magnetic order, or give one to a crystal that really has none."], "caution": "Some of these results are doubtful; see the notes after them.", "structure": {"cell": {"a": 7.502, "c": 22.483}, "sites": [["Hg", "6c", 0, 0, 0.1668], ["U", "6c", 0, 0, 0.3108], ["Br", "18f", 0.0492, 0.3617, 0.0647]], "relaxed_in": "r²SCAN+rVV10", "starting_structure": "a calculated one from the Alexandria database"}, "values": {"electron_mass_mₑ": 12, "electron_masses_by_direction_mₑ": {"in the ab plane": 13, "along c": 9.6}, "electron_density_of_states_mass_mₑ": 11, "effective_density_of_conduction_states_at_300_K_per_cm3": 8.7e+20, "conduction_bottom_at": "near k = (0.48, −0.19, 1.17)", "distance_to_the_next_conduction_band_of_its_spin_eV": 0.0, "distance_to_the_conduction_bottom_of_the_other_spin_eV": 0.6, "hole_mass_mₑ": 31, "hole_masses_by_direction_mₑ": {"in the ab plane": 21, "along c": "over 50"}, "hole_density_of_states_mass_mₑ": 21, "effective_density_of_valence_states_at_300_K_per_cm3": 2.4e+21, "valence_top_at": "near k = (0.5, −0.32, 0.14)", "distance_to_the_next_valence_band_of_its_spin_eV": 0.0, "distance_to_the_valence_top_of_the_other_spin_eV": 1.83}, "ground_state": {"method": "r²SCAN+rVV10", "program": "dft", "energy_above_hull_meV_per_atom": 147, "magnetic_order": "ferromagnetic", "kind_of_order_is_decided_in_this_method": false}, "notes_on_the_results": {"notes": ["The valence band comes within 0.02 eV of its top at a point near k = (0.48, −0.19, 1.17) too.", "Holes, whose edge lies at a point near k = (0.5, −0.32, 0.14): 21.1 mₑ in the ab plane and 280 along c, with a harmonic mean of 30.6. Their band comes within 0.02 eV of that edge at a point near k = (0.48, −0.19, 1.17), where the gap counts as direct. Their density-of-states mass, that of one band with both spins which would hold as many carriers as all their valleys do, is 20.8 mₑ. At the edge's own wavevector, the next band of its spin lies 0.05 eV lower. Among the states within 0.1 eV of the edge, that vertical distance falls to zero. The other spin's edge lies about 1.83 eV lower.", "HSE06 puts the conduction bottom near k = (0.4, 0, 1), so the electrons' masses may differ from these.", "HSE06 puts the valence top at zone-boundary point k = (0, 0.5, 1), so the holes' masses may differ from these.", "The gap of these bands, 1.27 eV, is well under HSE06's, 2.53, so their edges may be other states than the real ones, or have other shapes.", "The remaining notes are on the crystal's structure and ground state.", "The crystal's relaxation moved far from the starting structure.", "The magnetic order is undecided, since the lowest states are too close to rank with confidence."], "on_the_method": {"known_error": "We have no test on magnets or on bands as narrow as its electrons' and holes', whose masses depend strongly on the functional, and whose real carriers often hop as small polarons."}}, "run_times": {"this_property": ["r²SCAN+rVV10 single point with band energies, 5 runs (10 atoms, 128 k-points, spin-polarised): from 30 s (bands at 2 k-points) to 1.7 min (bands at 320 k-points) on 16 vCPUs (Intel Xeon), summing to 4.7 min.", "BoltzTraP2, band interpolation and Boltzmann transport (10 atoms, 13 bands, 209 irreducible k-points): 5 s on 4 vCPUs (AMD EPYC).", "Together these used 76 vCPU-minutes."]}}